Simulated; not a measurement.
{"subject": "Diffusion of S along the coincidence interface of Cu(111) with O-terminated α-Al2O3(0001)", "series": ["Solutes and the host's own atoms diffusing along the coincidence interface of Cu(111) with O-terminated α-Al2O3(0001), in which the moving element changes", "Diffusion of S along interfaces of Cu (fcc), in which the liner or cap changes"], "method": "Plane-wave PAW r²SCAN, at a cutoff of 540 eV, with no spin–orbit coupling, zero-point energy, tunnelling or entropy. The periodic cell has 182 sites and one defect, 9.1 Å from its images. Its size is fixed, as are the atoms at its second interface, 13.9 Å away through the Cu and 10.3 Å on the other side. The perfect crystal's cell has 108 sites, and meshes that are about as dense. A learned potential proposed the defect's forms and the hops between them, some of several atoms at once, from 4.5 Å into the Cu, where heights are negative, to 1.0 Å beyond the interface. The guest wasn't tried on the sites of the Al2O3 or inside that, where it may lie lower. An optimiser of ours then relaxed on r²SCAN's forces the forms that might be lowest, and the forms and saddles of the lowest routes, aiming at 0.03 eV/Å, on 6 k-points and with a Gaussian smearing of 0.25 eV. Those runs had no spin. For some lesser hop it found only a path that stays under the route's top, and no saddle. Hops in which atoms pass from site to site in a ring round the cell were left out. Each relaxed hop was traced from end to end, in steps that move no atom by more than about 1 Å, so a short one may have no points but its ends and its top. No frequencies were calculated. Each energy is a single point on 36 k-points, with a search for lower electronic states, extrapolated from a smearing of 0.15 eV. There the program solves a few k-points and interpolates to the rest, and the search's trials take a coarser mesh. The other methods are such single points on r²SCAN's deciding structures, on 36 k-points, scaled to their own volume of Cu: PBEsol (510 eV, lengths × 0.9964) and RPBE (510 eV, lengths × 1.0269). Lengths, charges and moments are r²SCAN's. A route is a chain of hops that carries S on without end, at least partly along the named direction, and its migration barrier is its highest point over that defect's lowest form. A guest and its vacancy or extra atom travel together, within about half the cell's width, so routes on which they part are left out. Each activation energy counts from the lowest state in its own cell, so where the interface binds the mover it can have a higher one than the crystal and still carry more. An activation energy adds the cost of forming that defect from the lowest state of S in the same cell, with the host's atoms taken from or given to the perfect crystal.", "known_errors": "In random cases without a gap, a second search, twice as hard and on another potential, changed the easiest direction's value by 0.03 eV on average (2% of the mean value), and by over 0.1 eV in 4 of 32, and the other direction's by 0.02 eV on average (1% of the mean value), and by over 0.1 eV in 3 of 32. In tests, mostly of metals' grain boundaries, a new search in a cell of about twice the area changed the easiest direction's value by 0.15 eV on average (8% of the mean value), and by over 0.1 eV in 7 of 12, and the other direction's by 0.13 eV on average (6% of the mean value), and by over 0.1 eV in 3 of 11. One ordered boundary or interface at 0 K isn't a real one, which is more disordered and has many routes.", "lab_check": "This sort missed its lab check, of activation energies along wires' interfaces. Differences between liners or caps were off by 0.39 eV, or 128% of their measured size. Real liners and caps are often amorphous, and ours are crystals.", "clean_interface": {"method": "r²SCAN", "surface_cells_of_wire_and_partner": [13, 4], "angle_between_their_shortest_lattice_vectors_deg": 13.9, "wire_strain_percent": 0, "partner_principal_strains_percent": [-4.2, -4.2], "wire_thickness_A": 13.9, "partner_thickness_A": 10.4, "wire_atoms_in_a_full_layer": 13, "wire_atoms_added_at_the_interface": -1, "wires_outer_layers": [{"atoms": 12, "spacing_from_the_partners_first_layer_A": 1.38}], "pairs_across_the_interface": {"Cu-Al": {"shortest_A": 2.83, "within_3.04_A": {"pairs_per_nm2": 25.0, "mean_A": 2.91}}, "Cu-O": {"shortest_A": 1.97, "within_2.38_A": {"pairs_per_nm2": 50.0, "mean_A": 2.06}}}, "work_of_parting_one_layer_within_the_wire_J_m2": 3.16, "found_by": "learned potentials' searches over translations and the number of the wire's atoms, with the lowest forms relaxed in r²SCAN. The orientation and termination were chosen, and the interface was kept sharp."}, "doubts": ["Some of these results are doubtful; see the notes after them."], "in_the_perfect_crystal": [{"defect": "S on a site", "searched": {"PET-MAD": {"starts": 5, "forms": 1}, "r²SCAN": {"forms": 1}}, "forms": [{"form": "A", "S": {"neighbours_A": {"Cu": [2.55, 2.55, 2.55, 2.56, 2.56, 2.56, 2.56, 2.56, 2.57, 2.57, 2.57, 2.57]}, "next_atom_beyond_those_A": 3.59, "Voronoi_volume_A3": 11.9, "from_the_nearest_Cu_site_A": 0.01, "Bader_charge_e": -0.75}, "over_the_lowest_form_eV": {"r²SCAN": 0.0}}], "lowest_form_over_the_lowest_state_of_S_here_eV": {"r²SCAN": 0.0, "PBEsol": 0.0, "RPBE": 0.0}}, {"defect": "S in place of Cu, with one Cu vacancy", "searched": {"PET-MAD": {"starts": 20, "forms": 5, "paths": 9}, "r²SCAN": {"forms": 1, "paths": 2}}, "forms": [{"form": "A", "S": {"neighbours_A": {"Cu": [2.4, 2.4, 2.41, 2.41, 2.55, 2.58, 2.7, 2.71, 2.72, 2.72, 2.81]}, "next_atom_beyond_those_A": 3.39, "Voronoi_volume_A3": 13.1, "from_the_nearest_Cu_site_A": 0.29, "Bader_charge_e": -0.74}, "emptiest_Cu_site_before_it_was_emptied": {"neighbours_A": {"Cu": [2.53, 2.53, 2.53, 2.53, 2.53, 2.53, 2.53, 2.53, 2.53, 2.53, 2.53, 2.53]}, "next_atom_beyond_those_A": 3.58, "Voronoi_volume_A3": 11.4}, "nearest_atom_to_that_site_now_A": 2.24, "S_to_that_A": 2.24, "over_the_lowest_form_eV": {"r²SCAN": 0.0}}], "lowest_form_over_the_lowest_state_of_S_here_eV": {"r²SCAN": 0.73, "PBEsol": 0.87, "RPBE": 0.64}, "main_hops": [{"hop": 1, "between_forms": ["A", "A"], "atoms_that_move_A": [["S", 1.96]], "S_at_the_top": {"neighbours_A": {"Cu": [2.25, 2.26, 2.29, 2.29]}, "next_atom_beyond_those_A": 2.73, "Voronoi_volume_A3": 14.4, "Bader_charge_e": -0.71}, "top_over_its_two_ends_eV": {"r²SCAN": [0.2, 0.2]}, "top_over_the_lowest_form_eV": {"r²SCAN": 0.2}}, {"hop": 2, "between_forms": ["A", "A"], "atoms_that_move_A": [["Cu", 2.5]], "Cu_at_the_top": {"neighbours_A": {"S": [2.25], "Cu": [2.34, 2.36, 2.36, 2.74, 2.75, 2.75, 2.76]}, "next_atom_beyond_those_A": 3.29, "Voronoi_volume_A3": 14.5, "Bader_charge_e": 0.2}, "top_over_its_two_ends_eV": {"r²SCAN": [0.74, 0.74]}, "top_over_the_lowest_form_eV": {"r²SCAN": 0.74}}], "lowest_route_in_any_direction": {"hops_in_a_repeat": 4, "repeat_A": 2.53, "highest_hop": 2, "migration_barrier_eV": {"r²SCAN": 0.74, "PBEsol": 0.74, "RPBE": 0.64}}}, {"defect": "S as an interstitial, or on a site beside an interstitial Cu atom", "not_calculated": "The learned potential put this defect's forms, and any routes that it found, over 1 eV above another's."}], "at_the_interface": [{"defect": "S on a site", "searched": {"PET-MAD": {"starts": 25, "forms": 10}, "r²SCAN": {"forms": 5}}, "forms": [{"form": "A", "S": {"height_A": -0.16, "neighbours_A": {"O": [1.52, 1.54, 1.57]}, "next_atom_beyond_those_A": 2.53, "Voronoi_volume_A3": 8.8, "from_the_nearest_Cu_site_A": 0.54, "Bader_charge_e": 2.49, "moment_muB": 0.0}, "over_the_lowest_form_eV": {"r²SCAN": 0.0}}, {"form": "B", "S": {"height_A": -2.3, "neighbours_A": {"Cu": [2.17, 2.27, 2.27, 2.3, 2.31, 2.5, 2.7]}, "next_atom_beyond_those_A": 2.88, "Voronoi_volume_A3": 11.9, "from_the_nearest_Cu_site_A": 0.67, "Bader_charge_e": -0.74, "moment_muB": 0.0}, "over_the_lowest_form_eV": {"r²SCAN": 0.1}}, {"form": "C", "S": {"height_A": -2.9, "neighbours_A": {"Cu": [2.24, 2.37, 2.39, 2.43, 2.46, 2.5, 2.59, 2.59, 2.74, 2.89]}, "next_atom_beyond_those_A": 3.19, "Voronoi_volume_A3": 12.0, "from_the_nearest_Cu_site_A": 0.35, "Bader_charge_e": -0.74, "moment_muB": 0.0}, "over_the_lowest_form_eV": {"r²SCAN": 0.13}}]}, {"defect": "S in place of Cu, with one Cu vacancy", "searched": {"PET-MAD": {"starts": 222, "forms": 173, "paths": 442}, "r²SCAN": {"forms": 26, "paths": 16, "further_tops_looked_at": 47}}, "forms": [{"form": "A", "S": {"height_A": 0.13, "neighbours_A": {"O": [1.53, 1.53, 1.54]}, "next_atom_beyond_those_A": 2.39, "Voronoi_volume_A3": 9.6, "from_the_nearest_Cu_site_A": 1.54, "Bader_charge_e": 2.63, "moment_muB": 0.0}, "emptiest_Cu_site_before_it_was_emptied": {"height_A": -0.69, "neighbours_A": {"O": [1.97, 2.05, 2.13]}, "next_atom_beyond_those_A": 2.43, "Voronoi_volume_A3": 10.1}, "nearest_atom_to_that_site_now_A": 1.59, "S_to_that_A": 1.59, "over_the_lowest_form_eV": {"r²SCAN": 0.0}}, {"form": "B", "S": {"height_A": -2.29, "neighbours_A": {"Cu": [2.21, 2.3, 2.32, 2.33, 2.37, 2.55]}, "next_atom_beyond_those_A": 3.16, "Voronoi_volume_A3": 13.8, "from_the_nearest_Cu_site_A": 1.07, "Bader_charge_e": -0.69, "moment_muB": 0.01}, "emptiest_Cu_site_before_it_was_emptied": {"height_A": -2.8, "neighbours_A": {"Cu": [2.36, 2.44, 2.46, 2.47, 2.49, 2.55, 2.55, 2.58, 2.61, 2.64, 2.64, 2.81]}, "next_atom_beyond_those_A": 3.45, "Voronoi_volume_A3": 11.6}, "nearest_atom_to_that_site_now_A": 1.78, "S_to_that_A": 1.78, "over_the_lowest_form_eV": {"r²SCAN": 1.27}}, {"form": "C", "S": {"height_A": -2.47, "neighbours_A": {"Cu": [2.29, 2.31, 2.34, 2.35, 2.42, 2.56, 2.64, 2.83, 2.83]}, "next_atom_beyond_those_A": 2.97, "Voronoi_volume_A3": 12.4, "from_the_nearest_Cu_site_A": 0.43, "Bader_charge_e": -0.74, "moment_muB": 0.01}, "emptiest_Cu_site_before_it_was_emptied": {"height_A": -0.72, "neighbours_A": {"O": [1.97, 2.05, 2.22], "Cu": [2.36, 2.5]}, "next_atom_beyond_those_A": 2.53, "Voronoi_volume_A3": 10.4}, "nearest_atom_to_that_site_now_A": 1.93, "S_to_that_A": 2.61, "over_the_lowest_form_eV": {"r²SCAN": 1.3}}, {"form": "D", "S": {"height_A": -2.6, "neighbours_A": {"Cu": [2.29, 2.36, 2.4, 2.54, 2.63, 2.64, 2.66, 2.69, 2.72, 2.77, 2.87]}, "next_atom_beyond_those_A": 3.2, "Voronoi_volume_A3": 12.9, "from_the_nearest_Cu_site_A": 0.19, "Bader_charge_e": -0.73, "moment_muB": 0.01}, "emptiest_Cu_site_before_it_was_emptied": {"height_A": -0.7, "neighbours_A": {"O": [2.03, 2.06, 2.11]}, "next_atom_beyond_those_A": 2.41, "Voronoi_volume_A3": 10.2}, "nearest_atom_to_that_site_now_A": 2.03, "S_to_that_A": 2.42, "over_the_lowest_form_eV": {"r²SCAN": 1.37}}, {"form": "E", "S": {"height_A": -2.34, "neighbours_A": {"Cu": [2.18, 2.3, 2.32, 2.33, 2.35, 2.48, 2.63]}, "next_atom_beyond_those_A": 2.84, "Voronoi_volume_A3": 12.2, "from_the_nearest_Cu_site_A": 0.61, "Bader_charge_e": -0.75, "moment_muB": 0.0}, "emptiest_Cu_site_before_it_was_emptied": {"height_A": -2.75, "neighbours_A": {"Cu": [2.41, 2.43, 2.44, 2.53, 2.53, 2.54, 2.55, 2.57, 2.57, 2.61, 2.62]}, "next_atom_beyond_those_A": 3.02, "Voronoi_volume_A3": 11.7}, "nearest_atom_to_that_site_now_A": 2.28, "S_to_that_A": 3.03, "over_the_lowest_form_eV": {"r²SCAN": 1.62}}], "lowest_form_over_the_lowest_state_of_S_here_eV": {"r²SCAN": 0.0, "PBEsol": 0.0, "RPBE": 0.0}, "main_hops": [{"hop": 1, "between_forms": ["B", "E"], "atoms_that_move_A": [["S", 2.11]], "S_at_the_top": {"height_A": -2.81, "neighbours_A": {"Cu": [2.21, 2.4, 2.48, 2.49, 2.5, 2.51, 2.53, 2.61, 2.71, 2.82, 2.95]}, "next_atom_beyond_those_A": 3.44, "Voronoi_volume_A3": 12.4, "Bader_charge_e": -0.75, "moment_muB": 0.0}, "top_over_its_two_ends_eV": {"r²SCAN": [0.46, 0.11]}, "top_over_the_lowest_form_eV": {"r²SCAN": 1.73}}, {"hop": 2, "between_forms": ["C", "D"], "atoms_that_move_A": [["Cu", 2.43]], "Cu_at_the_top": {"height_A": -0.87, "neighbours_A": {"O": [1.84, 2.34, 2.48], "S": [2.17], "Cu": [2.42, 2.45, 2.46]}, "next_atom_beyond_those_A": 2.62, "Voronoi_volume_A3": 11.8, "Bader_charge_e": 0.64, "moment_muB": 0.0}, "top_over_its_two_ends_eV": {"r²SCAN": [0.49, 0.42]}, "top_over_the_lowest_form_eV": {"r²SCAN": 1.79}}], "lowest_route_along_[-101]": {"hops_in_a_repeat": 16, "repeat_A": {"[-101]": 2.53, "[1-21]": 8.76}, "highest_hop": 2, "migration_barrier_eV": {"r²SCAN": 1.79, "PBEsol": 1.81, "RPBE": 1.9}}, "lowest_route_along_[1-21]": {"hops_in_a_repeat": 16, "repeat_A": {"[-101]": 2.53, "[1-21]": 8.76}, "highest_hop": 2, "migration_barrier_eV": {"r²SCAN": 1.79, "PBEsol": 1.81, "RPBE": 1.9}}}, {"defect": "S as an interstitial, or on a site beside an interstitial Cu atom", "searched": {"PET-MAD": {"starts": 233, "forms": 79, "paths": 889}, "r²SCAN": {"forms": 8, "paths": 8, "further_tops_looked_at": 69}}, "forms": [{"form": "A", "S": {"height_A": -1.78, "neighbours_A": {"Cu": [2.14, 2.14, 2.14, 2.15, 2.15, 2.15]}, "next_atom_beyond_those_A": 2.92, "Voronoi_volume_A3": 10.1, "from_the_nearest_Cu_site_A": 1.82, "Bader_charge_e": -0.68, "moment_muB": 0.02}, "over_the_lowest_form_eV": {"r²SCAN": 0.0}}, {"form": "B", "S": {"height_A": -1.84, "neighbours_A": {"Cu": [2.08, 2.12, 2.15, 2.15, 2.26, 2.35, 2.42]}, "next_atom_beyond_those_A": 2.88, "Voronoi_volume_A3": 9.8, "from_the_nearest_Cu_site_A": 1.28, "Bader_charge_e": -0.71, "moment_muB": -0.0}, "host_atoms_well_off_their_sites": 1, "over_the_lowest_form_eV": {"r²SCAN": 0.75}}, {"form": "C", "S": {"height_A": -1.48, "neighbours_A": {"Cu": [2.13, 2.22, 2.23, 2.24, 2.27, 2.33]}, "next_atom_beyond_those_A": 2.67, "Voronoi_volume_A3": 10.8, "from_the_nearest_Cu_site_A": 0.97, "Bader_charge_e": -0.64, "moment_muB": 0.04}, "Cu_atom_farthest_off_a_site": {"height_A": -0.08, "neighbours_A": {"O": [1.85, 1.88, 1.88], "S": [2.23], "Cu": [2.31, 2.35]}, "next_atom_beyond_those_A": 2.79, "Voronoi_volume_A3": 9.1, "from_the_nearest_Cu_site_A": 1.54}, "S_to_that_A": 2.23, "host_atoms_well_off_their_sites": 2, "over_the_lowest_form_eV": {"r²SCAN": 0.87}}], "main_hops": [{"hop": 1, "between_forms": ["C", "B"], "atoms_that_move_A": [["Cu", 1.52], ["S", 1.33], ["Cu", 0.88], ["Cu", 0.87]], "S_at_the_top": {"height_A": -1.66, "neighbours_A": {"Cu": [2.09, 2.16, 2.16, 2.17, 2.24, 2.25]}, "next_atom_beyond_those_A": 2.75, "Voronoi_volume_A3": 10.2, "Bader_charge_e": -0.67, "moment_muB": 0.03}, "top_over_its_two_ends_eV": {"r²SCAN": [0.18, 0.3]}, "top_over_the_lowest_form_eV": {"r²SCAN": 1.05}}, {"hop": 2, "between_forms": ["one that isn't listed", "B"], "atoms_that_move_A": [["S", 2.46], ["Cu", 0.8]], "S_at_the_top": {"height_A": -2.14, "neighbours_A": {"Cu": [2.11, 2.12, 2.16, 2.22, 2.25, 2.33, 2.49]}, "next_atom_beyond_those_A": 2.87, "Voronoi_volume_A3": 10.2, "Bader_charge_e": -0.73, "moment_muB": 0.0}, "top_over_the_lowest_form_eV": {"r²SCAN": 1.08}}], "lowest_route_along_[-101]": {"hops_in_a_repeat": 6, "repeat_A": {"[-101]": 6.32, "[1-21]": 6.57}, "highest_hop": 2, "migration_barrier_eV": {"r²SCAN": 1.08, "PBEsol": 1.08, "RPBE": 0.99}}, "lowest_route_along_[1-21]": {"hops_in_a_repeat": 6, "repeat_A": {"[-101]": 6.32, "[1-21]": 6.57}, "highest_hop": 2, "migration_barrier_eV": {"r²SCAN": 1.08, "PBEsol": 1.08, "RPBE": 0.99}}}], "result": {"in the perfect crystal": {"carried_in_r²SCAN_by": "S in place of Cu, with one Cu vacancy", "activation_energy_eV": {"r²SCAN": 1.47, "PBEsol": 1.61, "RPBE": 1.28}}, "along [-101]": {"carried_in_r²SCAN_by": "S in place of Cu, with one Cu vacancy", "activation_energy_eV": {"r²SCAN": 1.79, "PBEsol": 1.81, "RPBE": 1.9}}, "along [1-21]": {"carried_in_r²SCAN_by": "S in place of Cu, with one Cu vacancy", "activation_energy_eV": {"r²SCAN": 1.79, "PBEsol": 1.81, "RPBE": 1.9}}, "easiest_top_over_the_lowest_state_in_the_perfect_crystal_eV": {"r²SCAN": 0.6, "PBEsol": 0.67, "RPBE": 0.38}, "easiest_direction_less_the_perfect_crystal_eV": {"r²SCAN": 0.32, "PBEsol": 0.19, "RPBE": 0.62}, "with_the_segregation_energy_counted": {"about": "That difference plus the segregation energy is the change in the activation energy of the flux of S, while it's dilute and in equilibrium with the perfect crystal. A strongly bound one soon fills its sites, and then gains less.", "easiest_direction_less_the_perfect_crystal_eV": {"r²SCAN": -0.87, "PBEsol": -0.95, "RPBE": -0.91}, "agreement": "The methods agree on the sign. In r²SCAN, PBEsol and RPBE that flux has a lower activation energy along the interface. They span 0.08 eV, or 8% of the largest."}, "log10_rates": {"about": "The common logarithm of (kT/h) exp(−E/kT), per second, with that activation energy as E. The prefactor is assumed, and entropies and correlation are left out, so it may be off by a few powers of ten.", "at_100_C": {"easiest direction": {"r²SCAN": -11.3, "PBEsol": -11.6, "RPBE": -12.8, "spread": 1.5}, "perfect crystal": {"r²SCAN": -7.0, "PBEsol": -8.9, "RPBE": -4.4, "spread": 4.5}}, "at_400_C": {"easiest direction": {"r²SCAN": -0.3, "PBEsol": -0.4, "RPBE": -1.1, "spread": 0.8}, "perfect crystal": {"r²SCAN": 2.1, "PBEsol": 1.1, "RPBE": 3.6, "spread": 2.5}}}}, "structures": {"of": "S in place of Cu, with one Cu vacancy, at the interface, relaxed in r²SCAN", "cell_A": [[8.8491, 2.1896, 0.0], [-6.3208, 6.5688, 0.0], [-5.0566, 1.4597, 24.2337]], "interface_at_z_A": 12.12, "symbols": "Al Al Al Al Al Al Al Al O O O O O O O O O O O O Cu Cu Cu Cu Cu Cu Cu Cu Cu Cu Cu Cu Cu O O O O O O O O O O O O Al Al Al Al Al Al Al Al O O O O O O O O O O O O Al Al Al Al Al Al Al Al O O O O O O O O O O O O Al Al Al Al Al Al Al Al O O O O O O O O O O O O Cu Cu Cu Cu Cu Cu Cu Cu Cu Cu Cu Cu Cu Cu Cu Cu Cu Cu Cu Cu Cu Cu Cu Cu Cu Cu Cu Cu Cu Cu Cu Cu Cu Cu Cu Cu Cu Cu Cu Cu Cu Cu Cu Cu Cu Cu Cu Cu Cu Cu Cu Cu Cu Cu Cu Cu Cu Cu Cu Cu Cu Cu Cu Cu Cu Cu Cu Cu Cu Cu Cu Cu Cu Cu Cu S", "lowest_form_A": [[-1.27, 5.08, 20.46], [-4.42, 8.39, 20.48], [-5.67, 4.02, 20.46], [-8.87, 7.31, 20.46], [-0.6, 2.54, 20.69], [-3.8, 5.86, 20.69], [3.78, 3.62, 20.69], [0.63, 6.93, 20.71], [-2.06, 2.12, 21.67], [-5.86, 8.05, 21.61], [-0.28, 4.02, 21.67], [-5.24, 5.41, 21.67], [-2.7, 4.81, 21.67], [-3.42, 7.31, 21.61], [2.32, 3.23, 21.61], [-1.44, 9.17, 21.67], [-4.72, 2.91, 21.67], [-0.77, 6.4, 21.75], [1.79, 5.98, 21.75], [-7.97, 6.22, 21.75], [0.54, 5.31, 23.06], [-0.72, 7.82, 23.06], [-10.75, 7.73, 23.36], [-5.76, 3.24, 23.26], [-6.77, 5.47, 23.06], [-8.15, 7.62, 23.26], [-3.16, 3.28, 22.77], [-4.36, 5.44, 23.36], [-5.64, 7.64, 23.36], [-0.69, 3.24, 23.36], [-1.9, 5.55, 23.26], [-3.17, 7.71, 23.36], [1.86, 3.24, 23.36], [-3.51, 7.29, 12.78], [-0.81, 6.5, 12.87], [4.76, 2.68, 12.84], [-0.17, 4.01, 12.81], [2.15, 3.36, 12.87], [1.55, 5.72, 12.89], [0.93, 8.24, 12.8], [-5.25, 5.38, 12.79], [0.37, 1.55, 12.89], [4.0, 5.02, 12.78], [-2.0, 2.17, 12.83], [-2.75, 4.8, 12.82], [-1.33, 5.14, 13.85], [-4.49, 8.34, 13.86], [-5.69, 4.0, 13.83], [-8.87, 7.26, 13.76], [3.84, 3.67, 14.09], [0.52, 6.95, 14.1], [-0.67, 2.46, 14.12], [-3.84, 5.83, 13.99], [-0.44, 8.13, 15.05], [-3.09, 8.76, 15.01], [-2.32, 6.12, 15.05], [2.75, 4.82, 15.05], [0.08, 5.45, 15.06], [0.86, 2.83, 15.07], [-4.83, 6.99, 15.05], [-7.51, 7.59, 15.05], [-6.73, 4.99, 15.01], [-1.65, 3.73, 15.01], [-4.33, 4.36, 15.02], [-3.51, 1.75, 15.03], [-1.94, 7.66, 15.93], [1.24, 4.37, 15.96], [-6.34, 6.52, 15.93], [-3.17, 3.29, 15.92], [-1.28, 5.11, 16.41], [-4.46, 8.38, 16.41], [-5.71, 3.99, 16.4], [-8.87, 7.28, 16.39], [-2.79, 4.62, 17.24], [-0.12, 4.04, 17.26], [-0.94, 6.65, 17.26], [-5.96, 7.9, 17.24], [-3.28, 7.32, 17.24], [2.22, 3.36, 17.25], [1.63, 5.72, 17.26], [-4.53, 2.93, 17.24], [-5.37, 5.53, 17.24], [-1.53, 9.01, 17.24], [-7.71, 6.21, 17.25], [-2.19, 2.27, 17.24], [-0.65, 2.54, 18.13], [-3.81, 5.83, 18.13], [3.78, 3.64, 18.13], [0.62, 6.92, 18.15], [-1.91, 7.66, 18.6], [1.26, 4.37, 18.61], [-6.33, 6.56, 18.6], [-3.17, 3.27, 18.59], [0.22, 5.57, 19.48], [-2.4, 6.14, 19.44], [-1.61, 3.58, 19.45], [-2.95, 8.86, 19.42], [0.74, 2.86, 19.42], [-4.76, 6.87, 19.42], [-4.2, 4.47, 19.45], [-6.84, 5.07, 19.48], [2.82, 4.7, 19.45], [-7.39, 7.75, 19.45], [-3.68, 1.78, 19.45], [-0.36, 7.96, 19.48], [6.97, 3.3, 1.06], [-3.12, 3.29, 0.86], [-4.38, 5.46, 1.05], [0.67, 1.14, 1.04], [-0.61, 3.29, 1.06], [-1.85, 5.44, 1.06], [3.17, 1.07, 1.05], [1.97, 3.27, 1.04], [0.69, 5.47, 1.13], [-0.61, 7.66, 1.13], [4.48, 3.3, 1.04], [3.23, 5.5, 1.05], [1.93, 7.69, 1.13], [-0.55, 0.4, 3.14], [-1.81, 2.58, 3.09], [-3.08, 4.73, 3.08], [-4.36, 6.94, 3.1], [0.72, 2.58, 3.1], [-0.55, 4.76, 3.14], [-1.83, 6.92, 3.13], [3.25, 2.55, 3.09], [2.0, 4.75, 3.12], [0.71, 6.95, 3.16], [5.78, 2.57, 3.13], [4.53, 4.76, 3.07], [3.24, 6.94, 3.13], [-1.76, 4.04, 5.18], [-3.05, 6.2, 5.16], [2.02, 1.83, 5.15], [0.76, 4.04, 5.17], [-0.52, 6.23, 5.19], [4.56, 1.84, 5.15], [3.3, 4.02, 5.15], [2.02, 6.22, 5.18], [0.76, 8.42, 5.19], [5.84, 4.04, 5.15], [-4.29, 4.02, 5.15], [-5.56, 6.22, 5.18], [-0.49, 1.86, 5.19], [-0.44, 3.32, 7.29], [-1.74, 5.51, 7.25], [-2.97, 7.69, 7.19], [2.05, 3.28, 7.18], [0.75, 5.52, 7.21], [-0.46, 7.71, 7.24], [4.63, 3.31, 7.19], [3.34, 5.49, 7.18], [2.08, 7.68, 7.24], [-1.71, 1.11, 7.25], [-2.96, 3.31, 7.2], [-4.25, 5.47, 7.24], [0.82, 1.11, 7.24], [0.83, 2.52, 9.41], [-0.49, 4.78, 9.37], [-1.65, 7.03, 9.29], [3.35, 2.67, 9.19], [1.99, 4.76, 9.12], [0.86, 6.96, 9.3], [5.93, 2.56, 9.36], [4.68, 4.81, 9.2], [-5.5, 4.72, 9.32], [-6.65, 6.9, 9.31], [-1.68, 2.52, 9.28], [-2.94, 4.77, 9.31], [-4.09, 6.95, 9.24], [-2.57, 8.48, 11.37], [3.26, 4.47, 11.04], [2.19, 7.7, 11.37], [-0.29, 7.56, 11.36], [5.52, 3.89, 11.35], [-4.26, 4.34, 11.38], [-4.92, 7.26, 11.38], [-0.83, 1.49, 11.36], [-1.89, 3.71, 11.32], [-2.35, 6.1, 11.37], [1.21, 4.39, 12.24]], "top_of_the_easiest_route_A": [[-1.27, 5.08, 20.46], [-4.42, 8.39, 20.48], [-5.67, 4.02, 20.46], [-8.87, 7.31, 20.46], [-0.6, 2.54, 20.69], [-3.8, 5.86, 20.69], [3.78, 3.62, 20.69], [0.63, 6.93, 20.71], [-2.06, 2.12, 21.67], [-5.86, 8.05, 21.61], [-0.28, 4.02, 21.67], [-5.24, 5.41, 21.67], [-2.7, 4.81, 21.67], [-3.42, 7.31, 21.61], [2.32, 3.23, 21.61], [-1.44, 9.17, 21.67], [-4.72, 2.91, 21.67], [-0.77, 6.4, 21.75], [1.79, 5.98, 21.75], [-7.97, 6.22, 21.75], [0.54, 5.31, 23.06], [-0.72, 7.82, 23.06], [-10.75, 7.73, 23.36], [-5.76, 3.24, 23.26], [-6.77, 5.47, 23.06], [-8.15, 7.62, 23.26], [-3.16, 3.28, 22.77], [-4.36, 5.44, 23.36], [-5.64, 7.64, 23.36], [-0.69, 3.24, 23.36], [-1.9, 5.55, 23.26], [-3.17, 7.71, 23.36], [1.86, 3.24, 23.36], [-3.5, 7.22, 12.8], [-0.74, 6.46, 12.74], [4.88, 2.65, 12.79], [-0.3, 3.96, 12.74], [2.45, 3.21, 12.83], [1.72, 5.94, 12.81], [0.96, 8.32, 12.83], [-5.2, 5.42, 12.8], [0.42, 1.56, 12.81], [4.16, 5.04, 12.83], [-2.02, 2.13, 12.83], [-2.79, 4.79, 12.85], [-1.27, 5.08, 13.78], [-4.42, 8.38, 13.85], [-5.68, 4.0, 13.83], [-8.82, 7.28, 13.83], [3.81, 3.63, 14.06], [0.63, 6.9, 14.04], [-0.64, 2.57, 14.03], [-3.77, 5.83, 14.03], [-0.37, 8.1, 15.04], [-3.03, 8.73, 15.04], [-2.24, 6.12, 15.02], [2.79, 4.82, 15.04], [0.12, 5.44, 15.03], [0.9, 2.83, 15.03], [-4.8, 7.0, 15.04], [-7.46, 7.65, 15.04], [-6.68, 5.01, 15.04], [-1.64, 3.73, 15.04], [-4.31, 4.36, 15.04], [-3.51, 1.73, 15.04], [-1.88, 7.65, 15.93], [1.27, 4.37, 15.92], [-6.32, 6.56, 15.92], [-3.15, 3.28, 15.92], [-1.26, 5.1, 16.37], [-4.42, 8.38, 16.4], [-5.69, 4.0, 16.39], [-8.84, 7.29, 16.39], [-2.77, 4.63, 17.24], [-0.1, 4.04, 17.24], [-0.91, 6.64, 17.25], [-5.93, 7.91, 17.24], [-3.25, 7.31, 17.24], [2.24, 3.36, 17.24], [1.66, 5.72, 17.26], [-4.52, 2.93, 17.24], [-5.35, 5.54, 17.25], [-1.5, 9.0, 17.25], [-7.68, 6.22, 17.26], [-2.18, 2.26, 17.25], [-0.63, 2.55, 18.12], [-3.79, 5.83, 18.12], [3.8, 3.64, 18.12], [0.64, 6.92, 18.14], [-1.9, 7.65, 18.59], [1.27, 4.37, 18.59], [-6.32, 6.56, 18.59], [-3.16, 3.28, 18.58], [0.24, 5.56, 19.49], [-2.39, 6.15, 19.46], [-1.6, 3.58, 19.46], [-2.94, 8.86, 19.43], [0.75, 2.86, 19.43], [-4.76, 6.87, 19.43], [-4.19, 4.47, 19.46], [-6.84, 5.07, 19.49], [2.82, 4.69, 19.46], [-7.38, 7.75, 19.46], [-3.68, 1.78, 19.46], [-0.35, 7.95, 19.49], [6.91, 3.31, 1.07], [-3.17, 3.29, 0.87], [-4.43, 5.46, 1.06], [0.62, 1.14, 1.05], [-0.66, 3.3, 1.06], [-1.9, 5.45, 1.07], [3.12, 1.08, 1.05], [1.92, 3.27, 1.06], [0.64, 5.47, 1.14], [-0.65, 7.66, 1.14], [4.43, 3.3, 1.06], [3.18, 5.49, 1.07], [1.88, 7.69, 1.14], [-0.66, 0.41, 3.14], [-1.93, 2.6, 3.1], [-3.19, 4.74, 3.11], [-4.46, 6.95, 3.11], [0.61, 2.59, 3.12], [-0.66, 4.76, 3.16], [-1.93, 6.94, 3.15], [3.15, 2.56, 3.12], [1.9, 4.75, 3.15], [0.62, 6.95, 3.19], [5.67, 2.57, 3.16], [4.43, 4.76, 3.1], [3.14, 6.94, 3.14], [-1.93, 4.06, 5.21], [-3.19, 6.23, 5.18], [1.88, 1.85, 5.17], [0.6, 4.05, 5.2], [-0.66, 6.25, 5.23], [4.41, 1.85, 5.21], [3.16, 4.03, 5.19], [1.89, 6.22, 5.21], [0.62, 8.43, 5.24], [5.68, 4.04, 5.2], [-4.45, 4.02, 5.19], [-5.72, 6.23, 5.18], [-0.67, 1.87, 5.18], [-0.68, 3.32, 7.26], [-1.94, 5.55, 7.27], [-3.17, 7.71, 7.24], [1.85, 3.31, 7.24], [0.61, 5.53, 7.23], [-0.65, 7.75, 7.32], [4.4, 3.33, 7.28], [3.11, 5.48, 7.29], [1.87, 7.68, 7.28], [-1.91, 1.15, 7.32], [-3.2, 3.3, 7.27], [-4.47, 5.49, 7.22], [0.59, 1.12, 7.2], [0.53, 2.45, 9.27], [-1.95, 7.11, 9.48], [3.06, 2.68, 9.33], [1.74, 4.73, 9.34], [0.62, 7.0, 9.4], [5.66, 2.67, 9.41], [4.36, 4.82, 9.37], [-5.7, 4.74, 9.37], [-6.93, 6.88, 9.34], [-1.96, 2.62, 9.44], [-3.26, 4.82, 9.25], [-4.4, 6.99, 9.2], [-2.79, 8.44, 11.51], [1.0, 3.03, 11.51], [0.51, 5.42, 11.47], [2.96, 4.51, 11.39], [2.06, 7.5, 11.45], [-0.45, 7.95, 11.47], [5.47, 4.15, 11.47], [-4.23, 4.3, 11.43], [-4.93, 6.89, 11.48], [-0.95, 1.42, 11.4], [-1.92, 5.09, 11.25], [-0.72, 4.95, 9.45]]}, "notes_on_the_results": {"doubts": ["For S in place of Cu, with one Cu vacancy, at the interface: in this narrow cell its displaced atoms can form a row that closes on its own image, which is no lone defect. Such forms were set aside, with the hops whose proposed paths pass them, though one such form lies 0.61 eV lower in r²SCAN, at the relaxations' settings. ", "For S in place of Cu, with one Cu vacancy, at the interface: the final single point at its highest point along [-101] is magnetic, which lowers it by 0.08 eV in r²SCAN, and it wasn't relaxed in that state.", "For S in place of Cu, with one Cu vacancy, at the interface: the final single point at its highest point along [1-21] is magnetic, which lowers it by 0.08 eV in r²SCAN, and it wasn't relaxed in that state.", "For S as an interstitial, or on a site beside an interstitial Cu atom, at the interface: in this narrow cell its displaced atoms can form a row that closes on its own image, which is no lone defect. Such forms were set aside, with the hops whose proposed paths pass them, though one such form lies 0.63 eV lower in r²SCAN, at the relaxations' settings. ", "For S as an interstitial, or on a site beside an interstitial Cu atom, at the interface: at its highest point in either direction the two sides have sheared by 0.4 Å, which one defect couldn't do to a wide interface, so that barrier may depend on the cell's width.", "For S as an interstitial, or on a site beside an interstitial Cu atom, at the interface: the host can rebuild around it into a structure that is 0.39 eV lower in r²SCAN, at the relaxations' settings. That was set aside, so its forms here are only metastable, and a route through rebuilt ones might have a lower top."]}, "run_times": ["search for forms and paths on the learned potential PET-MAD, 41 runs (107 to 183 atoms): 1 to 5,277 s each on 8 vCPUs (AMD EPYC, AMD EPYC 9755, Intel Xeon).", "search for forms and paths on the learned potential PET-MAD, 6 runs (181 to 183 atoms): 24 to 9,238 s each on 16 vCPUs (AMD EPYC 9755, Intel Xeon).", "force constants on the learned potential PET-MAD, from which DFT's optimiser starts, 35 runs (181 to 183 atoms): 54 to 474 s each on 8 vCPUs (AMD EPYC, AMD EPYC 9755, Intel Xeon).", "r²SCAN relaxations of forms, paths and saddles in the DFT code, 53 runs (181 to 183 atoms): 10 to 201 s each on one H100.", "r²SCAN single point, with a search for lower electronic states, in the DFT code, 18 runs (107 to 183 atoms): 37 to 193 s each on one H100.", "PBEsol stresses of the perfect crystal, for its lattice, in the DFT code (1 atoms): 4 s on 16 vCPUs (AMD EPYC).", "PBEsol single point, with a search for lower electronic states, in the DFT code, 11 runs (107 to 183 atoms): 25 to 90 s each on one H100.", "RPBE stresses of the perfect crystal, for its lattice, in the DFT code (1 atoms): 5 s on 16 vCPUs (AMD EPYC).", "RPBE single point, with a search for lower electronic states, in the DFT code, 11 runs (107 to 183 atoms): 25 to 115 s each on one H100.", "r²SCAN single point, with a search for lower electronic states, in the DFT code, in which at least one calculation stopped for want of memory (182 atoms): 1,941 s on 16 vCPUs (AMD EPYC).", "r²SCAN single point, with a search for lower electronic states, in the DFT code (182 atoms): 116 s on one H200.", "PBEsol single point, with a search for lower electronic states, in the DFT code, 2 runs (108 to 182 atoms): 281 to 1,057 s each on 16 vCPUs (AMD EPYC).", "RPBE single point, with a search for lower electronic states, in the DFT code, 2 runs (108 to 182 atoms): 298 to 1,098 s each on 16 vCPUs (AMD EPYC).", "r²SCAN relaxations of forms, paths and saddles in the DFT code, 4 runs (107 to 108 atoms): 209 to 509 s each on 8 vCPUs (AMD EPYC 9755).", "r²SCAN single point, with a search for lower electronic states, in the DFT code, 2 runs (108 atoms): 441 to 499 s each on 16 vCPUs (AMD EPYC)."]}